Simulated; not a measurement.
{"material": "amorphous Al₀.₉Si₀.₁O₀.₉₄N₀.₄ on 4H-SiC", "family": "amorphous insulators on GaN and silicon carbide", "design": {"channel": "4H-SiC", "host": "Al", "guest": "Si", "share": 0.1, "nitrogen": 0.3}, "what": "one cell of amorphous Al₀.₉Si₀.₁O₀.₉₄N₀.₄", "formula": "Al50N22O52Si5", "method": "Quenched from the melt with the learned potential PET-MAD, which also gave the vibrations, and relaxed with its cell in r²SCAN (our DFT code). The gap with vibrations is from one snapshot, so its difference from the gap at rest is noisy. A gap is at Γ. It passes over one filled level for every 20 anions, and up to as many empty ones that are spread over fewer than ten atoms. Our DFT code is version 0.2.0, and VASP is version 6.6.1, in our patched build r10. PET-MAD gives forces in two ways, as the gradient of its energy and by a quicker direct prediction, which needn't agree with it. This cell was quenched with the gradient, and the glasses in the method's own check against measurements with the direct forces. The optical permittivity is from r²SCAN in VASP.", "check_against_measurements": {"summary": "Barriers for holes were compared with 18 photoemission values from three groups, mostly of simple oxides on GaN. A change of insulator within one group's values was 0.63 eV off, against 1.03 eV for predicting no change, but among the metal oxides alone it was hardly better than predicting no change. Barriers for electrons failed the same check (1.6 eV off, no better than no change), and oxynitrides, the interface's own dipole and the other properties are unchecked.", "properties": {"barrier for holes": {"bar": "missed, with an error in a change of 0.63 eV, where 0.5 was allowed and predicting no change gives 1.03", "least_change_taken_as_resolved": "0.65 eV"}}, "failed": {"barrier for electrons": "an error in a change of 1.63 eV, against a bar of 0.50 and 1.60 for predicting no change"}}, "known_limit": "Against 12 measured cases on GaN and SiC, ten of this method's conduction edges were within about 0.8 eV, as often high as low. MgO's was about 3 eV too low, and that of an oxide of Al and Ti 1.5 eV too high. So a change in the barrier for electrons between insulators was no better than predicting none.", "caveats": ["By our own rule, a cell is partly crystallised if its cations' strongest Bragg peak is over half a perfect crystal's. Glassy ones have 0.15 to 0.4 of it, and some lie between.", "The hybrid's gaps of these glasses can miss those of real films by about 2 eV either way. Silica's is 9.9 eV against a measured 8.9 (Afanas'ev and Stesmans, 2000), and MgO's barriers on GaN are 2.3 eV for holes and 0.1 for electrons, against a measured 1.2 and 2.8 (Supardan and colleagues, 2019)."], "quench_ps": 13.8, "partly_crystallised": false, "density_g_cm3": 2.902, "optical_permittivity_zz": 3.07, "gap_ev": {"r2scan": 3.817, "hse06": 4.746, "dielectric_dependent_pbe0": 6.171, "dielectric_dependent_pbe0_with_vibrations": 5.753}, "cations": {"Al": {"anions_around": 4.36, "median_bond_angstrom": 1.853}, "Si": {"anions_around": 4.0, "median_bond_angstrom": 1.652}}, "largest_force_left_ev_angstrom": 0.033, "structure_from_learned_potential": {"lattice_angstrom": [[11.461, 0.0, 0.0], [0.0, 11.461, 0.0], [0.0, 0.0, 11.461]], "sites_fractional": [["O", 0.6654, 0.8657, 0.589], ["O", 0.0069, 0.5574, 0.4286], ["Al", 0.4631, 0.0175, 0.7099], ["N", 0.0003, 0.2748, 0.5154], ["O", 0.0891, 0.3292, 0.1183], ["Al", 0.7401, 0.9869, 0.6571], ["O", 0.8766, 0.4088, 0.818], ["O", 0.4549, 0.4596, 0.357], ["O", 0.2903, 0.2527, 0.3346], ["Al", 0.1902, 0.8265, 0.2831], ["O", 0.5342, 0.6599, 0.9468], ["Al", 0.5375, 0.2816, 0.1346], ["O", 0.2411, 0.1495, 0.9265], ["Al", 0.1605, 0.5858, 0.4479], ["O", 0.2215, 0.8307, 0.6466], ["Al", 0.4317, 0.7437, 0.8356], ["O", 0.9193, 0.9559, 0.4042], ["Al", 0.0344, 0.3834, 0.7963], ["Al", 0.1067, 0.1869, 0.1665], ["O", 0.425, 0.074, 0.3239], ["Al", 0.0512, 0.8702, 0.874], ["Al", 0.1609, 0.469, 0.0761], ["Al", 0.6029, 0.8538, 0.4474], ["Al", 0.2191, 0.9839, 0.658], ["O", 0.1008, 0.9955, 0.7853], ["N", 0.0519, 0.7439, 0.99], ["Al", 0.5292, 0.705, 0.0965], ["N", 0.8989, 0.7092, 0.2286], ["N", 0.624, 0.2079, 0.2359], ["Al", 0.3132, 0.409, 0.3275], ["Al", 0.7429, 0.726, 0.2684], ["N", 0.1723, 0.6711, 0.3159], ["O", 0.4574, 0.8448, 0.4206], ["N", 0.7695, 0.9068, 0.2341], ["O", 0.3501, 0.8254, 0.9426], ["N", 0.7689, 0.7824, 0.9955], ["O", 0.2012, 0.6116, 0.5924], ["O", 0.4325, 0.0521, 0.9763], ["Al", 0.7741, 0.4632, 0.7035], ["Al", 0.96, 0.3957, 0.1718], ["Al", 0.0903, 0.1242, 0.8878], ["Al", 0.9698, 0.4392, 0.529], ["O", 0.5483, 0.8573, 0.0887], ["Al", 0.5561, 0.5248, 0.2452], ["Si", 0.7924, 0.9034, 0.9066], ["Al", 0.669, 0.1563, 0.9662], ["Al", 0.7149, 0.6277, 0.9205], ["N", 0.3669, 0.0376, 0.5706], ["O", 0.5198, 0.461, 0.7956], ["O", 0.0299, 0.5304, 0.1559], ["N", 0.2279, 0.0819, 0.1734], ["O", 0.6192, 0.0757, 0.6855], ["N", 0.363, 0.386, 0.9385], ["O", 0.4972, 0.6808, 0.6981], ["Al", 0.2198, 0.7652, 0.0155], ["Al", 0.5277, 0.9348, 0.9513], ["O", 0.2942, 0.4399, 0.7285], ["O", 0.251, 0.6063, 0.0329], ["O", 0.0676, 0.7156, 0.7694], ["O", 0.7924, 0.2288, 0.9163], ["Si", 0.942, 0.2358, 0.3837], ["N", 0.0136, 0.2229, 0.7802], ["Al", 0.1188, 0.9867, 0.1106], ["N", 0.5525, 0.2574, 0.9748], ["Al", 0.6965, 0.8986, 0.0994], ["Al", 0.3851, 0.1965, 0.5749], ["Al", 0.7468, 0.3042, 0.2766], ["N", 0.6885, 0.9993, 0.9695], ["Al", 0.7835, 0.0245, 0.3503], ["Si", 0.1953, 0.7059, 0.6977], ["N", 0.0633, 0.9129, 0.2361], ["Al", 0.5665, 0.4031, 0.452], ["O", 0.6531, 0.6422, 0.1742], ["O", 0.1695, 0.9232, 0.9808], ["N", 0.065, 0.1697, 0.3271], ["O", 0.2717, 0.791, 0.1585], ["N", 0.2061, 0.4333, 0.4426], ["N", 0.5353, 0.2463, 0.4943], ["O", 0.535, 0.4343, 0.1229], ["Al", 0.9085, 0.7101, 0.0604], ["O", 0.9163, 0.3637, 0.3137], ["Al", 0.2678, 0.5086, 0.8745], ["Al", 0.3813, 0.2143, 0.9769], ["Al", 0.0183, 0.6187, 0.284], ["Al", 0.0064, 0.1494, 0.6283], ["O", 0.6682, 0.433, 0.3331], ["N", 0.109, 0.4783, 0.9063], ["O", 0.4423, 0.635, 0.201], ["O", 0.7667, 0.8773, 0.7691], ["Al", 0.0257, 0.6179, 0.8944], ["Al", 0.2996, 0.9933, 0.9229], ["O", 0.8346, 0.4742, 0.572], ["Al", 0.0764, 0.0099, 0.3904], ["O", 0.924, 0.9467, 0.9133], ["O", 0.1008, 0.049, 0.5543], ["Al", 0.2895, 0.6311, 0.1938], ["O", 0.0406, 0.1078, 0.0443], ["O", 0.5786, 0.4855, 0.5816], ["O", 0.8269, 0.3608, 0.111], ["Al", 0.5965, 0.2269, 0.6497], ["Al", 0.6359, 0.7821, 0.7167], ["O", 0.2885, 0.658, 0.803], ["Al", 0.4059, 0.3526, 0.784], ["O", 0.8544, 0.0977, 0.6662], ["N", 0.8114, 0.1789, 0.3633], ["Al", 0.844, 0.2277, 0.7696], ["O", 0.3234, 0.9969, 0.7752], ["O", 0.392, 0.2306, 0.1399], ["Al", 0.5675, 0.1403, 0.3695], ["O", 0.8784, 0.5911, 0.9545], ["Al", 0.5299, 0.4269, 0.9623], ["Si", 0.3331, 0.1478, 0.2408], ["Si", 0.5676, 0.5576, 0.7016], ["O", 0.6439, 0.0092, 0.4162], ["Al", 0.9206, 0.8663, 0.2698], ["N", 0.4515, 0.2195, 0.7202], ["O", 0.2215, 0.9321, 0.3921], ["Al", 0.801, 0.3842, 0.9606], ["Al", 0.3681, 0.9615, 0.4332], ["O", 0.2627, 0.4722, 0.199], ["O", 0.6773, 0.7332, 0.3985], ["O", 0.7209, 0.3056, 0.7016], ["Al", 0.2134, 0.422, 0.604], ["O", 0.0666, 0.4419, 0.6568], ["N", 0.7005, 0.612, 0.7532], ["N", 0.5266, 0.8761, 0.8009], ["O", 0.2446, 0.2624, 0.5736], ["O", 0.6819, 0.4769, 0.9518], ["Al", 0.1601, 0.2676, 0.4389]]}, "structure_after_r2scan": {"lattice_angstrom": [[11.614, -0.043, -0.13], [-0.043, 11.164, 0.04], [-0.13, 0.04, 11.607]], "sites_fractional": [["O", 0.6632, 0.861, 0.5897], ["O", 0.014, 0.5584, 0.4274], ["Al", 0.4606, 0.0249, 0.7127], ["N", 0.0034, 0.2793, 0.514], ["O", 0.0891, 0.3291, 0.1255], ["Al", 0.7386, 0.9876, 0.6554], ["O", 0.881, 0.4189, 0.8013], ["O", 0.4541, 0.4638, 0.3555], ["O", 0.2896, 0.2495, 0.3369], ["Al", 0.1892, 0.8299, 0.2798], ["O", 0.5348, 0.6621, 0.9462], ["Al", 0.5448, 0.2761, 0.1405], ["O", 0.2409, 0.1509, 0.9276], ["Al", 0.1664, 0.5882, 0.4474], ["O", 0.2207, 0.8294, 0.6482], ["Al", 0.4285, 0.7459, 0.8371], ["O", 0.9224, 0.9494, 0.4005], ["Al", 0.0366, 0.3846, 0.7911], ["Al", 0.1051, 0.1835, 0.1705], ["O", 0.4225, 0.0673, 0.3276], ["Al", 0.0498, 0.8687, 0.8708], ["Al", 0.1579, 0.4688, 0.0803], ["Al", 0.599, 0.846, 0.4497], ["Al", 0.2194, 0.9859, 0.6579], ["O", 0.1008, 0.9948, 0.7829], ["N", 0.0479, 0.7419, 0.9887], ["Al", 0.5292, 0.7068, 0.0945], ["N", 0.8976, 0.7053, 0.2274], ["N", 0.6272, 0.205, 0.2483], ["Al", 0.3137, 0.4094, 0.3299], ["Al", 0.7438, 0.726, 0.2692], ["N", 0.1759, 0.6711, 0.3139], ["O", 0.4534, 0.8355, 0.4283], ["N", 0.7705, 0.9061, 0.2335], ["O", 0.3446, 0.8225, 0.9408], ["N", 0.7712, 0.7803, 0.9936], ["O", 0.2058, 0.609, 0.5935], ["O", 0.4294, 0.0519, 0.978], ["Al", 0.7734, 0.4736, 0.692], ["Al", 0.9575, 0.3944, 0.168], ["Al", 0.0907, 0.1246, 0.8872], ["Al", 0.9709, 0.4458, 0.5316], ["O", 0.5532, 0.8617, 0.0835], ["Al", 0.5554, 0.527, 0.2463], ["Si", 0.7938, 0.9054, 0.9055], ["Al", 0.6808, 0.1674, 0.963], ["Al", 0.7033, 0.6329, 0.9184], ["N", 0.3653, 0.0343, 0.5719], ["O", 0.5176, 0.4583, 0.7958], ["O", 0.0311, 0.5331, 0.1557], ["N", 0.227, 0.0808, 0.1745], ["O", 0.6202, 0.0764, 0.6814], ["N", 0.3692, 0.3818, 0.9403], ["O", 0.4907, 0.6828, 0.7018], ["Al", 0.2171, 0.7636, 0.0134], ["Al", 0.5337, 0.9449, 0.9497], ["O", 0.2892, 0.4299, 0.7348], ["O", 0.248, 0.6038, 0.0349], ["O", 0.071, 0.7109, 0.7708], ["O", 0.7934, 0.2417, 0.9021], ["Si", 0.9426, 0.2348, 0.3862], ["N", 0.0128, 0.2226, 0.7771], ["Al", 0.1206, 0.9832, 0.1059], ["N", 0.5562, 0.2532, 0.9838], ["Al", 0.7009, 0.8997, 0.097], ["Al", 0.3846, 0.1965, 0.5727], ["Al", 0.7425, 0.3012, 0.3044], ["N", 0.695, 0.0048, 0.9688], ["Al", 0.7818, 0.0188, 0.3549], ["Si", 0.196, 0.7021, 0.7004], ["N", 0.0619, 0.9141, 0.2322], ["Al", 0.5613, 0.4071, 0.454], ["O", 0.6511, 0.6443, 0.1744], ["O", 0.1687, 0.9228, 0.9767], ["N", 0.0634, 0.1704, 0.3287], ["O", 0.2667, 0.7954, 0.156], ["N", 0.2128, 0.4337, 0.4447], ["N", 0.5303, 0.2464, 0.4944], ["O", 0.5396, 0.4334, 0.1259], ["Al", 0.9087, 0.7017, 0.0605], ["O", 0.9049, 0.3584, 0.3055], ["Al", 0.2677, 0.5006, 0.8783], ["Al", 0.3815, 0.2132, 0.986], ["Al", 0.0212, 0.6193, 0.2837], ["Al", 0.0058, 0.1472, 0.6281], ["O", 0.6655, 0.4362, 0.3429], ["N", 0.1098, 0.4721, 0.9087], ["O", 0.4416, 0.6386, 0.1965], ["O", 0.7604, 0.8792, 0.771], ["Al", 0.0255, 0.6131, 0.8945], ["Al", 0.2991, 0.9915, 0.92], ["O", 0.8377, 0.4881, 0.5655], ["Al", 0.0751, 0.0077, 0.3924], ["O", 0.9247, 0.9474, 0.9066], ["O", 0.0996, 0.0475, 0.5543], ["Al", 0.2903, 0.633, 0.1934], ["O", 0.0427, 0.1075, 0.0425], ["O", 0.5738, 0.4895, 0.5829], ["O", 0.8392, 0.3636, 0.0885], ["Al", 0.5962, 0.2295, 0.6468], ["Al", 0.6286, 0.7857, 0.719], ["O", 0.2881, 0.6524, 0.8046], ["Al", 0.4059, 0.3462, 0.7871], ["O", 0.8541, 0.0982, 0.6625], ["N", 0.8128, 0.174, 0.3844], ["Al", 0.8447, 0.2344, 0.7612], ["O", 0.3217, 0.0016, 0.7748], ["O", 0.3986, 0.2265, 0.1469], ["Al", 0.5628, 0.1351, 0.374], ["O", 0.8797, 0.579, 0.9543], ["Al", 0.5343, 0.4231, 0.9662], ["Si", 0.3328, 0.1451, 0.2438], ["Si", 0.5621, 0.5579, 0.7038], ["O", 0.6423, 0.0018, 0.4152], ["Al", 0.9215, 0.8665, 0.2654], ["N", 0.4546, 0.2151, 0.7179], ["O", 0.219, 0.931, 0.3934], ["Al", 0.8149, 0.4089, 0.9483], ["Al", 0.3652, 0.9549, 0.4385], ["O", 0.2628, 0.4711, 0.2009], ["O", 0.6753, 0.7295, 0.3947], ["O", 0.7218, 0.3127, 0.6899], ["Al", 0.2145, 0.4233, 0.6054], ["O", 0.0695, 0.4459, 0.6555], ["N", 0.6945, 0.6162, 0.7518], ["N", 0.5237, 0.8819, 0.8034], ["O", 0.2444, 0.2592, 0.575], ["O", 0.6806, 0.4792, 0.9499], ["Al", 0.1606, 0.2675, 0.4408]]}, "run_times": ["r²SCAN and HSE06 on the channel's crystal in our DFT code (8 atoms): 8 s on 16 vCPUs (Intel Xeon).", "melt and quench of the insulator on the channel with PET-MAD, 10 runs (298 atoms): 818 to 1,655 s each on 16 vCPUs (AMD EPYC, Intel Xeon).", "r²SCAN relaxation of the stack in our DFT code, 10 runs (394 atoms): 141 to 521 s each on 16 vCPUs (AMD EPYC, Intel Xeon).", "melt, quench and vibrations of the glass with PET-MAD, on its energy's gradient, 6 runs (129 atoms): 3,103 to 5,280 s each on 4 vCPUs (AMD EPYC, Intel Xeon).", "r²SCAN relaxation of the glass in our DFT code, 6 runs (129 atoms): 105 to 243 s each on 16 vCPUs (AMD EPYC).", "levels of the glass in our DFT code, once with HSE06 and twice with dielectric-dependent PBE0, 6 runs (129 atoms): 120 to 178 s each on 16 vCPUs (AMD EPYC)."]}